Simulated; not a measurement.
{"fragment": "CH3C(O)CHCHCHC", "formula": "C6H6O", "face": "Ru(0001)", "about": "Part of a network of reactions for the thermal atomic layer deposition of Ru on itself. The slab was cut from the crystal at rev-vdW-DF2's lattice (a = 2.711, c = 4.276 Å), and is 6.4 Å thick, with its lowest 50% of atoms held. In rev-vdW-DF2's tests of this slab with Cl, CO and an adatom, a finer k-mesh than the energies' moved an energy of adsorption by up to 0.01 eV (0.5%), a wider cell (where the site was the same) by 0.01 eV (0.6%), and more held layers by 0.07 eV (3.3%), where the percentages are of those energies' mean size.", "method": "Plane-wave PAW DFT. rev-vdW-DF2 made the structures and vibrations, from starts that learned potentials proposed, and r²SCAN+rVV10, optB88-vdW and RPBE are single points on those structures. optB88-vdW is close kin to rev-vdW-DF2, so their agreement shows little, and RPBE has no dispersion, so it binds large fragments too weakly. A star marks what is adsorbed. Each fragment is alone in its cell on a clean face, where a film that grows is crowded and rough. Energies are electronic, with no zero-point energy unless they say so. The slab is Ru64, with its lowest 32 atoms held, in a cell of 1.02 nm² by 25 Å, with a dipole correction. Its k-mesh is 2×2 shifted for structures and 3×3 shifted for energies, which are extrapolated from a Gaussian smearing of 0.2 eV. Each energy had a search for lower electronic states. rev-vdW-DF2's also tested for a magnet, and the other methods have spin only where it found one. Free molecules and solids were relaxed in rev-vdW-DF2 too, in cells and meshes of their own, and each method has one cutoff for them and the slab. Atoms count as bonded within 1.22 times the sum of their covalent radii plus 0.1 Å, and hollows of different stacking aren't told apart. Wavenumbers are with the slab held still, so by the reduced mass the stretch of a bond to one of its atoms is too low, by up to about half where that atom is much the lighter.", "search": "The learned potential PET-MAD relaxed 112 starts, which were made by docking it at random sites. It then tried 96 changes to the lowest. Another learned potential relaxed 144 more starts. DFT relaxed 5 of the proposed structures.", "known_errors": ["Against 9 binding energies of H, O and small molecules on Ru, Rh and Ir, derived from measurements, the mean absolute error was 0.33 eV (29% of the mean size) in rev-vdW-DF2, 0.49 (43%) in r²SCAN+rVV10, 0.33 (29%) in optB88-vdW and 0.29 (25%) in RPBE. In rev-vdW-DF2, all of them were too strong. RPBE's error is mostly that of NH₃ and two alkanes, which it binds too weakly or not at all. In rev-vdW-DF2, 7 differences between them of over 0.2 eV (0.61 on average) were 25% off, and 100% had the right sign. So rev-vdW-DF2 missed our pass mark (0.2 eV and 25%, with differences under 50% off and 85% right in sign). Trends between faces are barely tested. No measured case had a halogen, a precursor or a large ligand, or was on Mo or a compound.", "A random 75 early fragments were searched again, about three times as hard and from another seed. In rev-vdW-DF2 that found a state over 0.1 eV lower (3% of a mean formation energy) in 6 of them, by at most 0.8 eV. The larger ones among them had had about 50 to 65 starts on PET-MAD, where later ones have 112."], "first_starts_that_became_something_else_on_PET-MAD": {"cyclo[C(CH3)CHCHCHCO]*": 1}, "formation_energy_eV": {"reaction": "6 CH4(g) + H2O(g) → CH3C(O)CHCHCHC* + 10 H2(g)", "rev-vdW-DF2": 4.53, "r²SCAN+rVV10": 5.01, "optB88-vdW": 4.6, "RPBE": 7.2, "range": "2.67 eV, 50% of their mean size (0.48 eV without RPBE)", "signs": "agree"}, "in_rev-vdW-DF2": {"bonded": "C to 3 Ru; C to 1 Ru (×4); O to 2 Ru", "bonds_to_the_slab_Å": {"C1–Ru(s)": [1.99, 2.0, 2.14], "C2–Ru(s)": [2.19], "C4–Ru(s)": [2.28], "C6–Ru(s)": [2.22], "C8–Ru(s)": [2.46], "O13–Ru(s)": [2.18, 2.33]}, "own_bonds_Å": {"C1–C2": 1.43, "C2–C4": 1.42, "C4–C6": 1.47, "C6–C8": 1.42, "C8–C9": 1.51, "C8–O13": 1.34}, "bader_charge_e": -1.03, "bader_charges_e": {"C1": -0.51, "C2": -0.07, "C4": -0.09, "C6": -0.1, "C8": 0.54, "C9": 0.01, "O13": -1.05}, "work_function_eV": {"clean": 5.3, "with_it": 4.42}, "d_band_centre_of_the_bonded_atoms_when_clean_eV": -1.46, "largest_move_of_a_slab_atom_Å": 0.15, "wavenumbers_cm-1": "76 116 153 183 188 261 290 325 338 420 455 463 495 546 577 667 791 817 867 887 953 987 1026 1129 1149 1177 1271 1324 1337 1351 1410 1414 1441 2914 2984 3020 3023 3036 3041", "poses_and_their_eV_above_it_on_the_structures_mesh": [["C to 3 Ru; C to 1 Ru (×4); O to 2 Ru", 0.0], ["C to 3 Ru; C to 1 Ru (×4); O to 2 Ru", 0.02], ["C to 3 Ru; C to 1 Ru (×2); C to 2 Ru; O to 1 Ru", 0.04], ["C to 3 Ru; C to 1 Ru (×4); O to 2 Ru", 0.11]], "structure_Å": "C1 0.00 0.00 1.27; C2 -1.03 -0.38 2.19; H3 -1.62 0.38 2.71; C4 -1.41 -1.75 2.24; H5 -2.38 -1.98 2.71; C6 -0.42 -2.83 2.21; H7 0.56 -2.61 2.65; C8 -0.83 -4.19 2.21; C9 -0.06 -5.20 3.01; H10 -0.26 -6.23 2.66; H11 -0.38 -5.13 4.06; H12 1.03 -5.01 2.97; O13 -2.07 -4.52 1.85; Ru(s) -1.56 -0.91 0.13; Ru(s) 1.31 -0.92 0.07; Ru(s) -0.12 1.57 0.05; Ru(s) -0.10 -3.26 0.05; Ru(s) -1.53 -5.57 0.01; Ru(s) -2.85 -3.30 0.03"}, "run_times": ["a search for a fragment's poses with the learned potential PET-MAD (77 atoms): 477 s on 16 vCPUs (AMD EPYC).", "relaxations with a learned potential, and not DFT (77 atoms): 25 s on one shared H100.", "rev-vdW-DF2 relaxation of a slab, 6 runs (64 to 77 atoms): 29 to 167 s each on 16 vCPUs (AMD EPYC).", "rev-vdW-DF2 single point on a slab, with a search for lower electronic states, 4 runs (64 to 77 atoms): 18 to 755 s each on 16 vCPUs (AMD EPYC, Intel Xeon).", "r²SCAN+rVV10 single point on a slab, with a search for lower electronic states, 2 runs (64 to 77 atoms): 115 to 160 s each on 16 vCPUs (AMD EPYC).", "optB88-vdW single point on a slab, with a search for lower electronic states, 2 runs (64 to 77 atoms): 35 to 218 s each on 16 vCPUs (AMD EPYC, Intel Xeon).", "RPBE single point on a slab, with a search for lower electronic states, 2 runs (64 to 77 atoms): 31 to 45 s each on 16 vCPUs (AMD EPYC).", "rev-vdW-DF2 force constants of an adsorbate by finite differences in the DFT code, 3 runs (77 atoms): 381 to 4,205 s each on 16 vCPUs (AMD EPYC, Intel Xeon)."]}